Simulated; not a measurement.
{"formula": "HgGaAlTe2Se2", "space_group": "C2", "property": "electric field gradients and quadrupole couplings", "method": {"name": "r²SCAN+rVV10", "program": "dft", "known_error": "These runs use's own PAW data, which differ from the ground state's."}, "notes": ["The gradients are for atoms at rest. Vzz is the tensor's principal value of largest size. A coupling is the size of eQVzz/h, for the isotope's tabulated quadrupole moment Q (Stone, IAEA, INDC(NDS)-0833, 2021).", "Spin–orbit coupling is left out, which can move the gradients at and beside Hg and Te. In our tests it moved some heavy elements' by next to nothing, and Bi's in Bi₂Se₃ by over half.", "We haven't compared a gradient at Hg with measurement, so the known error doesn't cover it.", "The remaining notes are on the crystal's structure and ground state.", "Without spin–orbit coupling, a narrow gap in r²SCAN+rVV10 of a compound of Sb, Te, Hg or Tl can be too wide as well as too narrow.", "With spin–orbit coupling a gap in r²SCAN+rVV10 is usually too narrow, so it needn't be nearer the real one than the gap without."], "caution": "Some of these results are doubtful; see the notes after them.", "structure": {"cell": {"a": 8.352, "b": 11.125, "c": 5.971, "beta": 133.38}, "sites": [["Hg", "2a", 0, 0, 0], ["Ga", "2a", 0, 0.49, 0], ["Al", "2b", 0, 0.2589, 0.5], ["Te", "4c", 0.2144, 0.6387, 0.4669], ["Se", "4c", 0.2279, 0.3587, 0.9913]], "relaxed_in": "r²SCAN+rVV10", "starting_structure": "a calculated one from the Open Quantum Materials Database"}, "values": {"sites": {"Hg": {"Vzz_1e21_V_per_m2": -11.4, "asymmetry": 0.06, "Vzz_axis": "at 80° to its shortest bond (to Se)", "isotope": "201Hg", "quadrupole_coupling_size_MHz": 107, "highest_NQR_line_MHz": 53.4}, "Ga": {"Vzz_1e21_V_per_m2": 1.32, "asymmetry": 0.62, "isotope": "69Ga", "quadrupole_coupling_size_MHz": 5.45, "highest_NQR_line_MHz": 2.89}, "Al": {"Vzz_1e21_V_per_m2": -0.76, "asymmetry": 0.97, "isotope": "27Al", "quadrupole_coupling_size_MHz": 2.69, "highest_NQR_line_MHz": 0.715}, "Te": {"Vzz_1e21_V_per_m2": -24.7, "asymmetry": 0.49}, "Se": {"Vzz_1e21_V_per_m2": -16.6, "asymmetry": 0.64}}}, "ground_state": {"method": "r²SCAN+rVV10", "program": "dft", "energy_above_hull_meV_per_atom": 43, "magnetic_order": "none"}, "notes_on_the_results": {"notes": ["Where the asymmetry is near 1, Vzz's sign and axis say little."]}, "run_times": {"this_property": ["r²SCAN+rVV10 single point with electric field gradients (7 atoms, 200 k-points): 48 s on 4 vCPUs (Intel Xeon)."]}}